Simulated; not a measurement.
{"formula": "SrFeCl4", "space_group": "I4_122", "property": "electric field gradients and quadrupole couplings", "method": {"name": "r²SCAN+U+rVV10 (U = 2.5 eV on Fe)", "program": "dft", "known_error": "In our tests on 74 crystals, none a known magnet or with a U, 83 quadrupole couplings lay typically 10% from the measured ones, but small ones can be far off, and in four salts with nearly degenerate d orbitals Fe's Mössbauer splittings were mostly 1.6 to 3 times too large."}, "notes": ["The gradients are for atoms at rest. Vzz is the tensor's principal value of largest size. A coupling is the size of eQVzz/h, for the isotope's tabulated quadrupole moment Q (Stone, IAEA, INDC(NDS)-0833, 2021).", "The gradients are those of the magnetic state, whose order, uneven filling of the orbitals or slight distortion can give a site a gradient or an asymmetry that the structure's symmetry forbids. Where it makes a site's atoms differ, the largest is given. An NQR line leaves out the hyperfine field of that order, which would split it.", "The remaining notes are on the crystal's structure and ground state.", "In our tests on five chlorides and bromides, the gap in r²SCAN with a U was up to 1.5 eV too narrow.", "r²SCAN+U+rVV10 can choose the wrong magnetic order, or give one to a crystal that really has none.", "With a U, an order of the d orbitals can distort a crystal far more than it really does."], "caution": "Some of these results are doubtful; see the notes after them.", "structure": {"cell": {"a": 9.203, "c": 8.214}, "sites": [["Sr", "4a", 0, 0, 0], ["Fe", "4b", 0, 0, 0.5], ["Cl", "16g", 0.0064, 0.1868, 0.3132]], "relaxed_in": "r²SCAN+U+rVV10 (U = 2.5 eV on Fe)", "starting_structure": "a calculated one from the Alexandria database"}, "values": {"sites": {"Sr": {"Vzz_1e21_V_per_m2": 1.28, "asymmetry": 0.85, "isotope": "87Sr", "quadrupole_coupling_size_MHz": 9.41, "highest_NQR_line_MHz": 1.47}, "Fe": {"Vzz_1e21_V_per_m2": 20.9, "asymmetry": 0.0}, "Cl": {"Vzz_1e21_V_per_m2": 7.39, "asymmetry": 0.51, "Vzz_axis": "towards a neighbouring Fe", "isotope": "35Cl", "quadrupole_coupling_size_MHz": 14.6, "highest_NQR_line_MHz": 7.6}}}, "ground_state": {"method": "r²SCAN+U+rVV10", "program": "dft", "energy_above_hull_meV_per_atom": 78, "magnetic_order": "antiferromagnetic"}, "notes_on_the_results": {"notes": ["By Löwdin's projections, Cl's p orbital along the axis of Vzz holds 1.79 electrons, and the two across it 1.89 each on average. These counts move charge from anions to cations, so they compare only between sites with like neighbours, and to about 0.03 electron. In our tests an imbalance of under 0.2 electron followed the gradient poorly.", "Where the asymmetry is near 1, Vzz's sign and axis say little.", "The remaining notes are on the crystal's structure and ground state.", "The crystal's relaxation began in space group I4_1/amd with 12 atoms in the primitive cell, and didn't keep that symmetry.", "The electrons with a U may settle in several states, and this is the lowest that a search found in this cell."]}, "run_times": {"this_property": ["r²SCAN+U+rVV10 single point with electric field gradients (12 atoms, 5×5×5 k-mesh, spin-polarised): 37 s on 16 vCPUs (Intel Xeon).", "r²SCAN+U+rVV10 single point (12 atoms, 5×5×5 k-mesh, spin-polarised): 47 s on 16 vCPUs (Intel Xeon).", "Together these used 22 vCPU-minutes."]}}